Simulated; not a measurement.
{"formula": "Pr2NiGa12", "space_group": "P4/nbm", "property": "orbital make-up of the electronic states", "method": {"name": "r²SCAN, with Löwdin's projections of the states", "program": "our DFT code", "known_error": "In our tests on 61 crystals, our DFT code and VASP agreed within 0.05 eV on a centre and 1 point on a share nine times in ten, but another choice of orbitals often changes a share by 10 to 60% of itself, and typically moves a centre by 0.1 eV, or by 0.3 for an early metal's d and 0.7 for a metal's p."}, "notes": ["Our DFT code projects the states on free atoms' orbitals, made orthogonal by Löwdin's method, and our own script averages over energy, so counts and shares are approximate.", "A shell's centre is the mean energy of the middle 80% of its filled states, over all its element's atoms, and its marks are the means around their 10% and 90% points. Its count includes its share of the bonds, so a formally empty shell has one too.", "Energies are from the Fermi level, and states are counted down to −12 eV, or −17 for Pr 5d, Ga 4s and Ga 4p. A shell may have gaps between its marks, so its centre is a mean and needn't be a level. Weight in a distant band can pull a mark far out, and the centre too.", "Densities of states are of both spins, and are converged to about 5%, except beside narrow peaks and in dips. Those at the Fermi level are averaged over about 0.1 eV, so beside a steep edge they take in its tail.", "The rest of the states lies in shells that aren't named, such as most elements' outer s, or in no orbital, as between the atoms. Most metals' empty p shells aren't projected on, so their neighbours' counts and shares take in part of that weight.", "The d shell of Pr is wide enough to take in part of the neighbours' states, so its weight in the filled states and at the Fermi level can be too high.", "The remaining notes are on the crystal's structure and ground state.", "Pr is calculated as trivalent, with its 4f electrons held in the core, so their moment and levels are left out. Its PAW file is pslibrary's, regenerated with an added f projector that was set by agreement with VASP."], "values": {"filled_shells": {"Pr 5d": {"electrons_per_atom": 2.3, "centre_eV": -2.74, "lower_mark_eV": -7.4, "upper_mark_eV": -0.7}, "Ni 3d": {"electrons_per_atom": 8.9, "centre_eV": -2.35, "lower_mark_eV": -3.6, "upper_mark_eV": -1.4}, "Ga 4s": {"electrons_per_atom": 1.0, "centre_eV": -6.72, "lower_mark_eV": -10.2, "upper_mark_eV": -2.4}, "Ga 4p": {"electrons_per_atom": 2.0, "centre_eV": -3.8, "lower_mark_eV": -8.7, "upper_mark_eV": -1.0}}, "states_at_the_fermi_level_per_eV_per_atom": 0.23, "mean_states_per_eV_per_atom_in_ranges_from_the_fermi_level": {"−1.5 to 0 eV": 0.34, "−0.3 to 0 eV": 0.2, "0 to 0.3 eV": 0.22, "0 to 1.5 eV": 0.34}, "shares_at_the_fermi_level_percent": {"Ga 4p": 51, "Pr 5d": 19, "Ga 4s": 18, "Ni 3d": 9, "the rest": 4}, "states_at_the_fermi_level_per_eV_per_atom_of_its_element": {"Pr 5d": 0.33, "Ni 3d": 0.33, "Ga 4s": 0.052, "Ga 4p": 0.15}}, "structure": {"origin_choice": 2, "cell": {"a": 6.031, "c": 15.35}, "sites": [["Pr", "4h", 0.75, 0.25, 0.2433], ["Ni", "2c", 0.75, 0.25, 0], ["Ga", "4g", 0.25, 0.25, 0.1815], ["Ga", "4g", 0.25, 0.25, 0.3413], ["Ga", "8m", 0.0003, 0.9997, 0.0829], ["Ga", "8m", 0.0738, 0.9262, 0.5709]], "relaxed_in": "r²SCAN", "starting_structure": "a calculated one from the Materials Project"}, "ground_state": {"method": "r²SCAN", "program": "our DFT code", "energy_above_hull_meV_per_atom": 0, "magnetic_order_without_4f_moments": "none"}, "notes_on_the_results": {"notes": ["Within 1.5 eV of the Fermi level the density of states, per eV and atom and averaged over about 0.1 eV, is highest (0.57) at +1.30 eV. Within 1.5 eV of the Fermi level it is lowest (0.17) at −0.30 eV."]}, "run_times": {"this_property": ["Our DFT code, r²SCAN single point with density of states (30 atoms, 108 k-points, 605-point k-mesh for the density of states): 1.8 min on 16 vCPUs (Intel Xeon)."]}}